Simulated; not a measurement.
{"formula": "Hf2Ni2GaBi", "space_group": "I-42d", "property": "Seebeck coefficient against doping and temperature", "of": {"carriers": "electrons"}, "method": {"name": "Boltzmann equation at a constant relaxation time, on HSE06's bands with spin–orbit coupling, as our own script fitted them to its levels and r²SCAN's", "program": "The DFT code and BoltzTraP2 26.3.1", "known_error": "In our tests on 16 doped crystals with gaps under 1 eV in r²SCAN, it missed 66 measured coefficients by 20 μV/K in the median, and nine in ten by under 70."}, "notes": ["BoltzTraP2 interpolated the bands from 214 k-points that symmetry leaves distinct, and misses further points near the edges by about 3 meV.", "The undoped values hang on the gap, and the coefficient above all on the assumption that electrons and holes have the same relaxation time. At 300 K they hold only for a perfect crystal, since a real one's defects can outnumber so few carriers.", "Each mass is that of one parabolic band with as many electrons and the same conductivity or Seebeck coefficient. Those are of the electrons alone, and count the undoped crystal's own among them.", "The values without an axis are for grains of all orientations side by side.", "While one sign of carrier conducts, the coefficient depends on how the relaxation time changes with energy, and not on its length. The second set of values has scattering in proportion to the density of states, which in doped crystals missed measurements by more, nearly always falling short, and sometimes had the wrong sign.", "The highest power factor is sought among the dopings of 10¹⁷ to 10²¹ per cm³ that give the coefficient the carriers' own sign, and leave the Fermi level within 0.5 eV of the gap.", "Doping only moves the Fermi level in the static crystal's bands, which is crude at 10²¹ per cm³. Phonon drag and polarons are left out, and whether the crystal can be so doped or so heated isn't calculated.", "The remaining notes are on the crystal's structure and ground state.", "Without spin–orbit coupling, the gap in r²SCAN of a compound of Pb, Bi or Po can be far wider than the real one, as it is in PbTe and Bi₂Te₃."], "caution": "Some of these results are doubtful; see the notes after them.", "values": {"net_doping_per_cm3": [1e+18, 1e+19, 1e+20, 1e+21], "seebeck_coefficient_microvolt_per_K": {"300 K": [-447, -260, -130, -35], "600 K": [-271, -375, -210, -72], "900 K": [-113, -216, -256, -104]}, "seebeck_coefficient_with_scattering_by_density_of_states_microvolt_per_K": {"300 K": [-361, -171, -49, -18], "600 K": [-335, -277, -122, -39], "900 K": [-208, -239, -176, -60]}, "seebeck_coefficient_by_axis_microvolt_per_K": {"a": {"300 K": [-437, -249, -118, -36], "600 K": [-294, -364, -201, -72], "900 K": [-132, -227, -251, -104]}, "c": {"300 K": [-532, -347, -175, -34], "600 K": [-195, -417, -239, -70], "900 K": [-64, -188, -271, -104]}}, "conductivity_over_relaxation_time_1e18_per_ohm_m_s": {"300 K": [0.066, 0.66, 6.1, 50], "600 K": [0.15, 0.62, 5.8, 49], "900 K": [1.1, 1.2, 5.6, 48]}, "conductivity_over_relaxation_time_by_axis_1e18_per_ohm_m_s": {"a": {"300 K": [0.088, 0.87, 7.3, 54], "600 K": [0.18, 0.74, 6.6, 53], "900 K": [1.1, 1.4, 6.2, 52]}, "c": {"300 K": [0.022, 0.24, 3.9, 41], "600 K": [0.11, 0.39, 4.2, 41], "900 K": [0.86, 0.98, 4.3, 40]}}, "undoped_seebeck_coefficient_microvolt_per_K": {"300 K": -273, "600 K": -137, "900 K": -98}, "undoped_seebeck_coefficient_with_scattering_by_density_of_states_microvolt_per_K": {"300 K": -587, "600 K": -295, "900 K": -202}, "undoped_seebeck_coefficient_by_axis_microvolt_per_K": {"a": {"300 K": -380, "600 K": -174, "900 K": -118}, "c": {"300 K": 201, "600 K": -24, "900 K": -47}}, "undoped_conductivity_over_relaxation_time_1e18_per_ohm_m_s": {"300 K": 0.00067, "600 K": 0.13, "900 K": 1.0}, "undoped_conductivity_over_relaxation_time_by_axis_1e18_per_ohm_m_s": {"a": {"300 K": 0.00082, "600 K": 0.15, "900 K": 1.1}, "c": {"300 K": 0.00037, "600 K": 0.099, "900 K": 0.86}}, "undoped_carriers_of_each_sign_per_cm3": {"300 K": 6800000000000000.0, "600 K": 1.4e+18, "900 K": 1.2e+19}, "fermi_level_above_the_conduction_band_bottom_eV": {"300 K": [-0.06, 0.0, 0.1, 0.32], "600 K": [-0.16, -0.08, 0.06, 0.31], "900 K": [-0.17, -0.14, 0.01, 0.3]}, "conductivity_mass_in_electron_masses": {"300 K": [0.43, 0.43, 0.46, 0.57], "600 K": [0.47, 0.47, 0.48, 0.58], "900 K": [0.5, 0.5, 0.51, 0.59]}, "seebeck_mass_in_electron_masses": {"300 K": [0.7, 0.74, 1.1, 1.2], "600 K": [1.0, 1.0, 1.1, 1.2], "900 K": [1.1, 1.1, 1.2, 1.3]}, "highest_power_factor_over_relaxation_time_1e10_W_per_m_K2_s": {"300 K": 11, "600 K": 31, "900 K": 54}, "doping_at_that_power_factor_per_cm3": {"300 K": 2e+20, "600 K": 3e+20, "900 K": 6e+20}, "seebeck_coefficient_at_that_power_factor_microvolt_per_K": {"300 K": -102, "600 K": -135, "900 K": -138}, "gap_of_these_bands_eV": 0.42}, "structure": {"cell": {"a": 6.039, "c": 12.025}, "sites": [["Hf", "8c", 0, 0, 0.2408], ["Ni", "8d", 0.2415, 0.25, 0.125], ["Ga", "4a", 0, 0, 0], ["Bi", "4b", 0, 0, 0.5]], "relaxed_in": "r²SCAN", "starting_structure": "a calculated one from the Open Quantum Materials Database"}, "ground_state": {"method": "r²SCAN", "program": "dft", "energy_above_hull_meV_per_atom": 0, "magnetic_order": "none"}, "notes_on_the_results": {"notes": ["The bands are r²SCAN's, corrected by a fit to HSE06's own levels at 35 k-points. Near the edges the fit misses a point that is left out of it by about 4 meV, on average.", "The bands have a gap of 0.42 eV, against a gap of 0.43 eV in r²SCAN with spin–orbit coupling. HSE06 was made self-consistent on a thin k-mesh, which can widen a narrow gap by about 0.05 eV.", "Within 0.3 eV of their bottom, the conduction bands have minima at Γ (one valley) and at the zone-boundary point k = (0, 0, 1) (one valley, shared by 2 bands, 0.08 eV higher). Here k is in the reciprocal axes of the conventional cell. Valleys with a barrier of under 15 meV between them count as one.", "The undoped crystal's own electrons and holes change the coefficient by 10 μV/K or more up to 10¹⁹ per cm³ at 600 K and up to 10¹⁹ at 900 K, and the second set's often at heavier doping and lower temperature too. Those values hang on the gap, and on giving electrons and holes the same relaxation time."]}, "run_times": {"this_property": ["r²SCAN+SOC single point with band energies, 7 runs (12 atoms, 5×5×5 k-mesh): from 19 s (bands at 12 k-points) to 61 s (bands at 55 k-points) on 16 vCPUs, summing to 5.8 min.", "Gaussian-process model of a hybrid's correction to the bands, 3 runs: 2 to 3 s each on 4 vCPUs (Intel Xeon), summing to 7 s.", "HSE06+SOC single point with band energies, 4 runs (12 atoms, 16 k-points, light settings): from 94 s (bands at 6 k-points) to 5.1 min (bands at 9 k-points) on 32 vCPUs, summing to 12 min.", "BoltzTraP2, band interpolation and Boltzmann transport (12 atoms, 20 bands, 214 irreducible k-points): 10 s on 4 vCPUs (Intel Xeon).", "BoltzTraP2, band interpolation and search for valleys (12 atoms, 20 bands, 214 irreducible k-points): 5 s on 4 vCPUs (Intel Xeon).", "Together these used 7.9 vCPU-hours."]}}